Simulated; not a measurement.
{"formula": "Ba7H12At2", "space_group": "P-6", "property": "spin–orbit splittings at the band edges", "method": {"name": "r²SCAN with spin–orbit coupling", "program": "dft", "known_error": "In our tests on 11 semiconductors with no atom heavier than tellurium, r²SCAN's split-off energies were typically 5% under the measured ones (in Carrier and Wei, arXiv:cond-mat/0403409), while its gaps are usually too narrow, and its spin splittings have had only one test against measurement (Sakano et al., arXiv:1205.3005)."}, "notes": ["The bands, and so the gap, were made self-consistent with spin–orbit coupling, with no atom moved.", "Coordinates of k are in the reciprocal axes of the conventional cell.", "The remaining notes are on the crystal's structure and ground state.", "Nearly all the compounds of At from which the hull is built are copies of like elements' compounds, so a missing competing phase is likelier than usual.", "Spin–orbit coupling, left out unless a result names it, is strong in At. In our r²SCAN tests it raised four astatides' formation energies by 0.2 eV per At atom, lowered KAtF₄'s by as much, and narrowed the astatides' gaps by up to 0.9 eV.", "The gap in r²SCAN is typically 20 to 30% too narrow, by our tests.", "With spin–orbit coupling a gap in r²SCAN is usually too narrow, so it needn't be nearer the real one than the gap without."], "values": {"r²SCAN_gap_without_the_coupling_eV": 3.42, "r²SCAN_gap_with_the_coupling_eV": 3.13, "valence_top_at": "Γ", "conduction_bottom_at": "near k = (0.32, 0.34, 0.32)", "valence_spin_splitting_meV": 0, "valence_spin_splitting_coefficient_α_eV_Å": "under 0.05", "conduction_spin_splitting_meV": 1}, "structure": {"cell": {"a": 10.856, "c": 4.454}, "sites": [["Ba", "1a", 0, 0, 0], ["Ba", "3j", 0.3987, 0.0847, 0], ["Ba", "3k", 0.095, 0.7142, 0.5], ["H", "3j", 0.1299, 0.2718, 0], ["H", "3j", 0.4228, 0.3559, 0], ["H", "3k", 0.0546, 0.4415, 0.5], ["H", "3k", 0.208, 0.0929, 0.5], ["At", "1c", "1/3", "2/3", 0], ["At", "1f", "2/3", "1/3", 0.5]], "relaxed_in": "r²SCAN", "starting_structure": "a guess, made by putting other elements into another crystal's structure, with its cell estimated from like compounds, by learned potentials and a fit to DFT's volumes"}, "ground_state": {"method": "r²SCAN", "program": "dft", "energy_above_hull_meV_per_atom": 11, "magnetic_order": "none"}, "notes_on_the_results": {"notes": ["Without the coupling, neither edge is a threefold level that lies clear of the other bands, so no split-off energy is given.", "Spins at the valence edge: the band's two branches lie within 1 meV of each other. Near Γ they have no splitting that is linear in k, or one with a coefficient under 0.05 eV Å. The fit gives about 0.007, which is too small to be resolved here.", "Spins at the conduction edge: the band's two branches lie 1.3 meV apart. The edge is a valley away from the k-points at which time reversal makes them meet, so it has no linear coefficient. Of such points the band comes nearest to the edge at L, 114 meV higher, near which its branches part by 2αk, with α of 0.15 eV Å roughly along [1 3 0], 0.08 along [0 0 1], and next to nothing at right angles to both."]}, "run_times": {"this_property": ["r²SCAN+SOC single point with band energies (21 atoms, 45 k-points, with a search for the band edges over many further k-points): 11 min on 16 vCPUs (Intel Xeon)."]}}